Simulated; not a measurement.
{"formula": "KFeTiS3", "space_group": "Cmcm", "property": "band gap", "method": {"name": "HSE06, without phonons or spin–orbit coupling", "program": "dft", "known_error": "In our tests on 44 magnetic insulators of 3d metals, HSE06 missed the measured gap, mostly an edge of absorption, by 0.7 eV on average, and was usually too wide."}, "notes": ["Whether the gap is direct is judged in the zone of the magnetic cell, which is twice as large as the crystal's primitive cell and folds its bands.", "HSE06 can open a false gap in a magnetic chalcogenide, pnictide or intermetallic compound of V, Cr, Fe, Co or Ni that is really a metal, or make a real gap far too wide: in one of our tests three times the measured one.", "The remaining notes are on the crystal's structure and ground state.", "r²SCAN's large moments can open a gap in a chalcogenide or pnictide of Fe, Co or Ni that is really a metal, as FeSe is, though a real gap may also be over twice as wide.", "r²SCAN can choose the wrong magnetic order, or give one to a crystal that really has none.", "r²SCAN puts the magnetic metals Cr, Fe and Co too low in energy beside many of their compounds, so this crystal's energy above the hull may be too high."], "caution": "Some of these results are doubtful; see the notes after them.", "structure": {"cell": {"a": 3.615, "b": 14.346, "c": 9.49}, "sites": [["K", "4c", 0, 0.2533, 0.25], ["Fe", "4c", 0, 0.5284, 0.25], ["Ti", "4a", 0, 0, 0], ["S", "4c", 0, 0.9335, 0.25], ["S", "8f", 0, 0.3847, 0.5532]], "relaxed_in": "r²SCAN", "starting_structure": "a calculated one from the Alexandria database"}, "values": {"band_gap_eV": 1.05, "gap_type": "indirect, but nearly direct", "least_direct_gap_eV": 1.07}, "ground_state": {"method": "r²SCAN", "program": "dft", "energy_above_hull_meV_per_atom": 3, "band_gap_eV": 0.16, "magnetic_order": "antiferromagnetic"}, "notes_on_the_results": {"notes": ["HSE06's state is the lower of two that were found with the d or f orbitals filled differently, by 24 meV per atom."]}, "run_times": {"this_property": ["HSE06 single point with band energies (24 atoms, 20 k-points, bands at 10 k-points, spin-polarised): 81 s on 16 vCPUs (Intel Xeon).", "HSE06 single point with band energies (24 atoms, 20 k-points, bands at 10 k-points, spin-polarised): 77 s on 32 vCPUs (Intel Xeon).", "PBEsol+U single point, 2 runs (24 atoms, 6 k-points, spin-polarised): 10 to 19 s each on 4 vCPUs (Intel Xeon).", "PBEsol+U search for the lowest filling of the orbitals (24 atoms, 6 k-points, spin-polarised, light settings): 3.4 min on 4 vCPUs (Intel Xeon).", "Together these used 78 vCPU-minutes."]}}